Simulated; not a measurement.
{"what": "Modifying a surface, as before an etch: added F, on bare ZrN(100)", "coverage": "6 F atoms in the cell, which is 7.2 per nm², or 3/4 for each (1×1) cell of the unreconstructed face", "series": "The coverage changes, through 1, 2, 4, 6, 8, 12, 16 and 24 in the cell.", "method": "Plane-wave PAW DFT in our DFT code, with a smooth cutoff centred on 570 eV, a shifted 4×4 mesh, a dipole correction, and Gaussian smearing of 0.2 eV, extrapolated to zero. Slabs and gases were relaxed in r²SCAN+rVV10. RPBE and rev-vdW-DF2 are single points on the r²SCAN+rVV10 structures and lattice, and of those only rev-vdW-DF2 has dispersion. The cell keeps the untreated lattice, so a modified layer can be strained. Energies have no zero-point, thermal or spin–orbit terms, and none is a barrier. Each slab's energy had a search for lower electronic states, spin-polarised ones included. Each gas is the lowest of a few shapes, in each functional's own lowest spin, which needn't be the measured ground state.", "starting_surface": "Zr₃₂N₃₂, over 83.8 Å². The slab was cut from the bulk crystal, with 4 atomic layers. The lowest 2 are held at the bulk's places.", "search": "Basin hopping with short anneals, on the learned potentials PET-MAD-XS and PET-MAD-S (1.6), which have no spin, tried 7,250 structures, with the added atoms on the surface, in its bonds and beneath it. From the lowest, 200 more were tried on another learned potential. The lowest structures with other added elements were also tried here, first on a learned potential. The surface's own atoms could move, but none was added or lost. A structure didn't count if a molecule had come off, if two like added atoms had bonded, if one lay among the held atoms, or if it stood over 6 Å above the starting top. DFT calculated 18 of them and relaxed 5, with PET-MAD-S choosing the optimiser's steps. DFT ranked them without spin, apart from the few that had a search for lower states, and then tried 7 of the others again with spin. The lowest in this cell needn't be the real surface's form, nor one that it can reach.", "known_errors": "This surface's values haven't been checked against measurements. On elemental metals, r²SCAN+rVV10 overbound 14 measured adatoms by a mean 12% of their bonds (0.41 eV), and RPBE erred by 5%. Against nine measured enthalpies of reactions among main-group gases, the bare electronic energies were off by a mean 2% (0.16 eV) in r²SCAN+rVV10, 8% in RPBE, 5% in rev-vdW-DF2 and 2% in HSE06. Against four of tungsten's fluorides, which also lack spin–orbit coupling, r²SCAN+rVV10 overbound by a mean 7% (0.9 eV). Removal energies haven't been checked against measurements, and aren't etch rates. They can jump by several eV between coverages, with how well the hole heals. Of about 1,600 whose remaining atoms another calculation also reached, a fifth were over 10% lower with the rest in its lowest known form. RPBE's removal energies can be far below the others'. In one test each on Si, TiN and HfO₂, relaxing the slabs in RPBE at its own volume raised them by 1, 5 and 19% (up to 0.65 eV), which closed under a fifth of that difference. A second search, twice as hard and from another seed, ended over 0.05 eV a cell above or below the first in 3 of 78 plain overlayers, and in 33 of 76 rebuilt layers. Those 33 differed by a median 3% of the mean reaction energy (0.04 eV), and four by over 10%. On the same structures and one k-point, VASP differed from our DFT code by a mean 0.7% in both 173 reaction energies (0.01 eV) and 100 removal energies (0.03 eV).", "lowest_structure_in_r²SCAN+rVV10": "The added atoms lie on the surface, and break none of its back bonds.", "reaction_energies_eV (negative is downhill)": [{"reaction": "1/2 F₂(g) → F(surface)", "mean_from_the_starting_surface": {"r²SCAN+rVV10": -4.99, "RPBE": -4.44, "rev-vdW-DF2": -4.65}, "methods_on_its_sign": "they agree", "mean_from_4_to_6_in_the_cell": {"r²SCAN+rVV10": -4.66, "RPBE": -4.08, "rev-vdW-DF2": -4.33}}, {"reaction": "F(g) → F(surface)", "mean_from_the_starting_surface": {"r²SCAN+rVV10": -5.86, "RPBE": -5.42, "rev-vdW-DF2": -5.83}, "methods_on_its_sign": "they agree"}, {"reaction": "HF(g) → F(surface) + 1/2 H₂(g)", "mean_from_the_starting_surface": {"r²SCAN+rVV10": -2.18, "RPBE": -1.74, "rev-vdW-DF2": -1.94}, "methods_on_its_sign": "they agree"}], "taking_off_an_atom": {"about": "The energy to take one atom of the surface into the gas, alone or with ligands from within 5 Å. PET-MAD-S ranked up to 12 unlike atoms that have enough within that reach, mostly with only their own and the nearest others, and DFT relaxed what the easiest of those left behind. That had no further search, so each value is an upper bound on its reaction's energy in this cell. A lone atom was taken from a modified site. Bonds and moves are net changes, since a like atom can drop into the hole. Only these products were tried.", "from_this_surface": [{"leaves_as": "ZrF(g)", "its_unpaired_electrons_in_r²SCAN+rVV10": 3, "energy_eV": {"r²SCAN+rVV10": 7.81, "RPBE": 6.61, "rev-vdW-DF2": 8.01}, "methods_on_the_sign": "they agree", "bonds_cut": {"Zr–N": 5}, "its_ligands": "It had 1 of its 1 ligand already.", "atoms_tried": 3, "largest_move_of_the_rest_Å": 0.16}, {"leaves_as": "ZrF₄(g)", "its_unpaired_electrons_in_r²SCAN+rVV10": 0, "energy_eV": {"r²SCAN+rVV10": 4.47, "RPBE": 2.47, "rev-vdW-DF2": 3.94}, "methods_on_the_sign": "they agree", "bonds_cut": {"Zr–N": 5, "Zr–F": 4}, "its_ligands": "It had none of its 4 ligands, and took 4 from other atoms.", "atoms_tried": 3, "largest_move_of_the_rest_Å": 0.32}, {"leaves_as": "NF₃(g)", "its_unpaired_electrons_in_r²SCAN+rVV10": 0, "energy_eV": {"r²SCAN+rVV10": 16.22, "RPBE": 13.94, "rev-vdW-DF2": 15.03}, "methods_on_the_sign": "they agree", "bonds_cut": {"Zr–N": 5, "Zr–F": 3}, "its_ligands": "It had none of its 3 ligands, and took 3 from other atoms.", "atoms_tried": 2, "largest_move_of_the_rest_Å": 0.45, "with_the_rest_in_its_lowest_known_form": {"about": "Another calculation reached a lower structure of the remaining atoms, as the surface with N replaced by 3 F (1 in the cell). Getting there from this one may take several hops, which weren't calculated.", "energy_eV": {"r²SCAN+rVV10": 15.83, "RPBE": 13.93, "rev-vdW-DF2": 14.68}}}], "from_the_starting_surface": [{"leaves_as": "Zr(g)", "its_unpaired_electrons_in_r²SCAN+rVV10": 4, "energy_eV": {"r²SCAN+rVV10": 8.88, "RPBE": 8.31, "rev-vdW-DF2": 9.48}, "methods_on_the_sign": "they agree", "bonds_cut": {"Zr–N": 5}, "atoms_tried": 1, "largest_move_of_the_rest_Å": 0.18}]}, "the_modified_layer": {"about": "All in r²SCAN+rVV10, as means over each group. For the surface's own atoms, two numbers are the values before and after the modification. Bonds are judged by distance. A back bond joins two of the starting surface's atoms, other than H and terminal groups, and counts as broken once it's 25% longer or another atom has gone into it. ICOHP (more negative for a stronger covalent bond, and not a bond energy) and the bond order ICOBI come from our DFT code's own, still provisional projection, and compare only between bonds of the same elements. Bader's charges are left out where their basins are in doubt. Löwdin's depend on the projection, and show only trends.", "added_atoms": [{"atoms": "6 F, bonded to 1 Zr", "height_over_those_Å": 1.89, "Bader_charge_e": -0.68, "Löwdin_charge_e": -0.39, "F–Zr": {"length_Å": 1.897, "ICOHP_eV": -7.11, "ICOBI": 0.91}}], "lowest_and_highest_added_atom_over_the_starting_top_Å": [2.05, 2.05], "mean_distance_to_the_nearest_like_added_atom_Å": {"F": 3.35}, "the_surface's_atoms": [{"atoms": "6 Zr, bonded to 1 F of the added atoms", "rise_Å": 0.31, "Bader_charge_e": [1.99, 2.35], "change_of_Löwdin_charge_e": 0.34, "back_bonds_an_atom": {"before": 5.0, "kept": 5.0}, "kept_back_bonds": {"to": "N", "length_Å": [2.268, 2.33], "ICOHP_eV": [-3.69, -3.17], "ICOBI": [0.581, 0.475]}}], "broken_back_bonds_in_the_cell": 0}, "levels_eV": {"work_function_before_and_after": {"r²SCAN+rVV10": [2.29, 6.22], "RPBE": [2.13, 6.02], "rev-vdW-DF2": [2.72, 6.39]}, "its_change": {"r²SCAN+rVV10": 3.94, "RPBE": 3.9, "rev-vdW-DF2": 3.66}}, "other_structures": {"others_that_r²SCAN+rVV10_relaxed_to_within_0.01_to_0.2_eV_a_cell": 2, "some_with_other_sites_or_bonds (which needn't be the next lowest)": [{"r²SCAN+rVV10_energy_above_this_one_eV_a_cell": 0.22, "added_atoms": "4 F bonded to 2 Zr; 2 F bonded to 1 Zr. Broken bonds of the surface's own: 5. New ones: 1."}]}, "structure": {"about": "Relaxed in r²SCAN+rVV10, in Cartesian Å, and without its 32 deepest atoms.", "cell": [[9.154, 0.0, 0.0], [0.0, 9.154, 0.0], [0.0, 0.0, 26.0]], "added": ["F 2.45 6.87 10.97", "F 2.45 2.29 10.97", "F 6.71 2.29 10.97", "F 6.71 6.86 10.97", "F 9.15 0.00 10.97", "F 0.00 4.58 10.97"], "others": ["Zr 9.15 4.58 9.08", "Zr 0.00 0.00 9.08", "Zr 2.30 2.29 9.07", "Zr 2.30 6.87 9.07", "Zr 6.86 6.87 9.07", "Zr 6.86 2.29 9.07", "N 0.00 6.87 8.79", "N 0.00 2.29 8.79", "N 2.30 4.58 8.79", "N 6.85 9.15 8.79", "N 2.30 0.00 8.79", "N 6.85 4.58 8.79", "N 4.58 6.87 8.79", "N 4.58 2.29 8.79", "Zr 4.58 4.58 8.79", "Zr 4.58 0.00 8.79", "N 4.58 4.58 6.67", "N 4.58 0.00 6.67", "N 0.00 4.58 6.66", "N 0.00 0.00 6.66", "N 6.87 6.87 6.65", "N 6.87 2.29 6.65", "N 2.29 2.29 6.65", "N 2.29 6.87 6.65", "Zr 0.00 6.87 6.57", "Zr 0.00 2.29 6.57", "Zr 2.25 4.58 6.55", "Zr 6.90 0.00 6.55", "Zr 2.25 0.00 6.55", "Zr 6.90 4.58 6.55", "Zr 4.58 6.87 6.55", "Zr 4.58 2.29 6.55"]}, "run_times": ["r²SCAN+rVV10 relaxation of the starting surface in our DFT code, with other functionals' single points (64 atoms): 1,320 s on 16 vCPUs (AMD EPYC).", "r²SCAN+rVV10 relaxations of a gas in our DFT code, with other functionals' single points, 8 runs (1 to 5 atoms): 29 to 2,226 s each on 8 vCPUs (AMD EPYC, Intel Xeon).", "relaxations with the treatment undone, on the learned potential PET-MAD-S (1.6): 21 s on 32 vCPUs (AMD EPYC 9755).", "r²SCAN+rVV10 relaxations of the surfaces that products leave behind, in our DFT code, with other functionals' single points, 2 runs (63 to 68 atoms): 654 to 1,839 s each on 32 vCPUs (AMD EPYC, Intel Xeon).", "basin hopping on the learned potentials PET-MAD-XS and PET-MAD-S (1.6), 2 runs (70 atoms): 547 to 616 s each on 16 vCPUs (Intel Xeon).", "random changes to structures, with no calculation: 7 s on 4 vCPUs (Intel Xeon).", "relaxations with a learned potential, and not DFT, 2 runs (70 atoms): 1 to 22 s each on one shared H100.", "r²SCAN+rVV10 relaxations of a coverage's candidates in our DFT code, with other functionals' single points, 2 runs (70 atoms): 1,781 to 2,033 s each on 32 vCPUs (AMD EPYC).", "a look for atoms to remove, on the learned potential PET-MAD-S (1.6): 17 s on 32 vCPUs (AMD EPYC 9755)."]}